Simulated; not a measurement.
{"material": "amorphous Al₀.₆Ta₀.₄O₁.₃₈N₀.₃₅ on GaN", "family": "amorphous insulators on GaN and silicon carbide", "design": {"channel": "GaN", "host": "Al", "guest": "Ta", "share": 0.4, "nitrogen": 0.2}, "what": "one cell of amorphous Al₀.₆Ta₀.₄O₁.₃₈N₀.₃₅", "formula": "Al24Ta16N14O55", "method": "Quenched from the melt with the learned potential PET-MAD, which also gave the vibrations, and relaxed with its cell in r²SCAN (our DFT code). The gap with vibrations is from one snapshot, so its difference from the gap at rest is noisy. A gap is at Γ. It passes over one filled level for every 20 anions, and up to as many empty ones that are spread over fewer than ten atoms. The optical permittivity is from r²SCAN in VASP.", "check_against_measurements": {"summary": "Barriers for holes were compared with 18 photoemission values from three groups, mostly of simple oxides on GaN. A change of insulator within one group's values was 0.63 eV off, against 1.03 eV for predicting no change, but among the metal oxides alone it was hardly better than predicting no change. Barriers for electrons failed the same check (1.6 eV off, no better than no change), and oxynitrides, the interface's own dipole and the other properties are unchecked.", "properties": {"barrier for holes": {"bar": "missed, with an error in a change of 0.63 eV, where 0.5 was allowed and predicting no change gives 1.03", "least_change_taken_as_resolved": "0.65 eV"}}, "failed": {"barrier for electrons": "an error in a change of 1.63 eV, against a bar of 0.50 and 1.60 for predicting no change"}}, "known_limit": "Against 12 measured cases on GaN and SiC, ten of this method's conduction edges were within about 0.8 eV, as often high as low. MgO's was about 3 eV too low, and that of an oxide of Al and Ti 1.5 eV too high. So a change in the barrier for electrons between insulators was no better than predicting none.", "caveats": ["By our own rule, a cell is partly crystallised if its cations' strongest Bragg peak is over half a perfect crystal's. Glassy ones have 0.15 to 0.4 of it, and some lie between.", "The hybrid's gaps of these glasses can miss those of real films by about 2 eV either way. Silica's is 9.9 eV against a measured 8.9 (Afanas'ev and Stesmans, 2000), and MgO's barriers on GaN are 2.3 eV for holes and 0.1 for electrons, against a measured 1.2 and 2.8 (Supardan and colleagues, 2019)."], "quench_ps": 14.4, "partly_crystallised": false, "density_g_cm3": 5.354, "optical_permittivity_zz": 3.675, "gap_ev": {"r2scan": 3.02, "hse06": 3.898, "dielectric_dependent_pbe0": 4.837, "dielectric_dependent_pbe0_with_vibrations": 4.956}, "cations": {"Al": {"anions_around": 4.333, "median_bond_angstrom": 1.815}, "Ta": {"anions_around": 5.25, "median_bond_angstrom": 1.962}}, "largest_force_left_ev_angstrom": 0.017, "structure_from_learned_potential": {"lattice_angstrom": [[11.293, 0.0, 0.0], [0.0, 11.293, 0.0], [0.0, 0.0, 11.293]], "sites_fractional": [["Al", 0.0578, 0.128, 0.7369], ["N", 0.187, 0.4086, 0.578], ["N", 0.5077, 0.0151, 0.8889], ["Al", 0.4697, 0.1663, 0.2831], ["O", 0.7779, 0.2937, 0.1913], ["N", 0.3587, 0.7995, 0.0247], ["O", 0.9759, 0.6031, 0.268], ["O", 0.8237, 0.1128, 0.3154], ["O", 0.0518, 0.8844, 0.3758], ["O", 0.6779, 0.6466, 0.9168], ["Ta", 0.669, 0.7363, 0.7652], ["O", 0.2612, 0.6308, 0.8737], ["O", 0.0219, 0.798, 0.6357], ["N", 0.5653, 0.7287, 0.2092], ["O", 0.0101, 0.2499, 0.2169], ["Al", 0.7627, 0.2524, 0.3545], ["Ta", 0.5059, 0.8874, 0.3216], ["O", 0.1646, 0.4507, 0.2818], ["Al", 0.0883, 0.4326, 0.7088], ["Al", 0.4763, 0.8561, 0.9305], ["O", 0.9451, 0.3699, 0.7152], ["Al", 0.6894, 0.4201, 0.1626], ["Al", 0.1926, 0.2426, 0.5397], ["Ta", 0.8802, 0.1744, 0.1126], ["Ta", 0.1655, 0.2911, 0.2465], ["O", 0.6015, 0.2467, 0.3355], ["O", 0.1969, 0.2704, 0.0726], ["O", 0.8321, 0.4489, 0.9156], ["Ta", 0.4907, 0.4099, 0.9441], ["Ta", 0.5114, 0.3732, 0.4213], ["O", 0.8153, 0.8462, 0.2796], ["O", 0.2127, 0.906, 0.5143], ["O", 0.0622, 0.5863, 0.7339], ["Al", 0.3417, 0.7054, 0.7634], ["Al", 0.9489, 0.6606, 0.6513], ["O", 0.7036, 0.2821, 0.7734], ["Ta", 0.8399, 0.5639, 0.3657], ["O", 0.3419, 0.2426, 0.2288], ["N", 0.1886, 0.6645, 0.3994], ["N", 0.1163, 0.7821, 0.1506], ["Ta", 0.2626, 0.5465, 0.5057], ["Al", 0.118, 0.5661, 0.9066], ["O", 0.899, 0.1393, 0.7382], ["O", 0.2568, 0.8337, 0.7378], ["Al", 0.3396, 0.1882, 0.0734], ["Al", 0.5482, 0.0075, 0.7295], ["Ta", 0.2578, 0.8883, 0.124], ["Ta", 0.8563, 0.3005, 0.8336], ["O", 0.5645, 0.462, 0.2624], ["Al", 0.3151, 0.6374, 0.0284], ["N", 0.6112, 0.9539, 0.2013], ["O", 0.4998, 0.466, 0.7904], ["Ta", 0.4675, 0.6087, 0.2771], ["Al", 0.9009, 0.149, 0.5771], ["Al", 0.6577, 0.2635, 0.627], ["O", 0.7749, 0.2235, 0.5228], ["Al", 0.0534, 0.9198, 0.5394], ["O", 0.3616, 0.6049, 0.6376], ["O", 0.6153, 0.8728, 0.4473], ["O", 0.1754, 0.5624, 0.0629], ["O", 0.4313, 0.9668, 0.6298], ["O", 0.052, 0.1967, 0.5928], ["N", 0.773, 0.5598, 0.1553], ["O", 0.8288, 0.6979, 0.7405], ["O", 0.9855, 0.6316, 0.9673], ["N", 0.3275, 0.8789, 0.2802], ["O", 0.1741, 0.2142, 0.3903], ["N", 0.5836, 0.3993, 0.567], ["O", 0.6613, 0.8974, 0.729], ["O", 0.6968, 0.6392, 0.3951], ["O", 0.9621, 0.0185, 0.1628], ["Ta", 0.9146, 0.9712, 0.3143], ["N", 0.3909, 0.4958, 0.4113], ["O", 0.1541, 0.1818, 0.8349], ["Ta", 0.5998, 0.0401, 0.0349], ["Ta", 0.1358, 0.6197, 0.23], ["O", 0.5627, 0.1395, 0.6344], ["O", 0.4646, 0.0476, 0.3869], ["O", 0.3246, 0.6325, 0.2022], ["O", 0.2859, 0.1272, 0.5989], ["O", 0.482, 0.7522, 0.8148], ["O", 0.4126, 0.2478, 0.4582], ["O", 0.1077, 0.989, 0.6888], ["O", 0.4652, 0.7159, 0.4116], ["O", 0.6264, 0.3783, 0.0275], ["O", 0.9293, 0.0132, 0.5003], ["O", 0.4941, 0.14, 0.1265], ["Al", 0.5167, 0.5254, 0.6508], ["Al", 0.6079, 0.7249, 0.4894], ["O", 0.2719, 0.0448, 0.0738], ["N", 0.7502, 0.1053, 0.0247], ["O", 0.8024, 0.4068, 0.3792], ["N", 0.952, 0.2446, 0.9732], ["Al", 0.1019, 0.8488, 0.7654], ["O", 0.3974, 0.2776, 0.9564], ["Al", 0.2068, 0.8287, 0.381], ["Al", 0.0017, 0.782, 0.0278], ["Ta", 0.6986, 0.8107, 0.1505], ["Al", 0.4348, 0.1071, 0.5393], ["N", 0.6059, 0.6568, 0.632], ["O", 0.1272, 0.4155, 0.8644], ["O", 0.8449, 0.7744, 0.0529], ["O", 0.4322, 0.5337, 0.0323], ["Al", 0.1136, 0.2788, 0.9432], ["O", 0.6253, 0.8588, 0.0], ["O", 0.0571, 0.8552, 0.9073], ["Ta", 0.8156, 0.5943, 0.9968], ["Al", 0.275, 0.9686, 0.6426], ["O", 0.9115, 0.6005, 0.5109]]}, "structure_after_r2scan": {"lattice_angstrom": [[11.364, -0.027, -0.073], [-0.027, 11.473, 0.055], [-0.073, 0.055, 10.988]], "sites_fractional": [["Al", 0.0591, 0.1244, 0.7416], ["N", 0.1878, 0.4028, 0.577], ["N", 0.5052, 0.0139, 0.8842], ["Al", 0.4697, 0.1679, 0.2841], ["O", 0.7776, 0.2943, 0.1908], ["N", 0.3553, 0.8031, 0.0225], ["O", 0.9799, 0.5939, 0.2701], ["O", 0.8304, 0.1209, 0.3167], ["O", 0.0447, 0.8823, 0.3771], ["O", 0.673, 0.6432, 0.9204], ["Ta", 0.6658, 0.7332, 0.7647], ["O", 0.2638, 0.6267, 0.8748], ["O", 0.0193, 0.7984, 0.643], ["N", 0.5685, 0.7255, 0.2004], ["O", 0.0106, 0.2711, 0.2191], ["Al", 0.7614, 0.2539, 0.3566], ["Ta", 0.4997, 0.8851, 0.3179], ["O", 0.1799, 0.4554, 0.3085], ["Al", 0.0861, 0.4321, 0.7047], ["Al", 0.4738, 0.8569, 0.9255], ["O", 0.9444, 0.3678, 0.7066], ["Al", 0.6933, 0.4194, 0.1605], ["Al", 0.1926, 0.2386, 0.5421], ["Ta", 0.8804, 0.1772, 0.1164], ["Ta", 0.1677, 0.2999, 0.2517], ["O", 0.6028, 0.2444, 0.3354], ["O", 0.1949, 0.2697, 0.0764], ["O", 0.8351, 0.4517, 0.9086], ["Ta", 0.4856, 0.4208, 0.9517], ["Ta", 0.5114, 0.3711, 0.4182], ["O", 0.811, 0.8593, 0.2745], ["O", 0.2077, 0.9091, 0.5132], ["O", 0.0627, 0.5836, 0.7356], ["Al", 0.3408, 0.7002, 0.7574], ["Al", 0.9485, 0.6609, 0.6567], ["O", 0.7035, 0.2777, 0.7769], ["Ta", 0.842, 0.5594, 0.3666], ["O", 0.3464, 0.2512, 0.2292], ["N", 0.1876, 0.6683, 0.4049], ["N", 0.1156, 0.7802, 0.1577], ["Ta", 0.2599, 0.5361, 0.4919], ["Al", 0.1187, 0.5633, 0.9064], ["O", 0.902, 0.1387, 0.7431], ["O", 0.2579, 0.8297, 0.7378], ["Al", 0.3379, 0.1919, 0.0738], ["Al", 0.5504, 0.0023, 0.7235], ["Ta", 0.2532, 0.8916, 0.118], ["Ta", 0.8573, 0.3025, 0.8313], ["O", 0.5712, 0.46, 0.2591], ["Al", 0.3144, 0.6407, 0.0332], ["N", 0.6046, 0.9525, 0.1954], ["O", 0.4924, 0.4757, 0.7946], ["Ta", 0.4697, 0.6021, 0.2609], ["Al", 0.9008, 0.1483, 0.579], ["Al", 0.6553, 0.2597, 0.6278], ["O", 0.7746, 0.222, 0.5258], ["Al", 0.0508, 0.9191, 0.5431], ["O", 0.3577, 0.5994, 0.6303], ["O", 0.6093, 0.8709, 0.4469], ["O", 0.1777, 0.557, 0.067], ["O", 0.4293, 0.9645, 0.6261], ["O", 0.0527, 0.1909, 0.592], ["N", 0.7816, 0.5527, 0.1532], ["O", 0.8276, 0.6946, 0.7477], ["O", 0.9899, 0.6329, 0.9686], ["N", 0.3226, 0.8794, 0.2785], ["O", 0.1767, 0.2069, 0.3877], ["N", 0.5809, 0.396, 0.57], ["O", 0.66, 0.8916, 0.7232], ["O", 0.71, 0.6486, 0.3914], ["O", 0.9691, 0.0296, 0.1656], ["Ta", 0.9134, 0.9762, 0.3168], ["N", 0.3992, 0.4973, 0.4053], ["O", 0.1557, 0.1817, 0.8398], ["Ta", 0.5982, 0.0434, 0.0331], ["Ta", 0.1366, 0.6213, 0.2333], ["O", 0.5641, 0.1344, 0.6304], ["O", 0.4616, 0.0447, 0.3828], ["O", 0.3204, 0.6427, 0.2051], ["O", 0.2868, 0.1247, 0.601], ["O", 0.4797, 0.7496, 0.8123], ["O", 0.4155, 0.244, 0.4559], ["O", 0.1099, 0.9873, 0.6952], ["O", 0.4694, 0.7119, 0.3982], ["O", 0.6257, 0.3813, 0.0221], ["O", 0.9272, 0.0119, 0.5055], ["O", 0.492, 0.1415, 0.1232], ["Al", 0.5125, 0.5239, 0.6465], ["Al", 0.6087, 0.7225, 0.4814], ["O", 0.2737, 0.0478, 0.0733], ["N", 0.7499, 0.1083, 0.028], ["O", 0.7955, 0.407, 0.3834], ["N", 0.9516, 0.2466, 0.9735], ["Al", 0.1064, 0.8482, 0.7715], ["O", 0.3926, 0.291, 0.9604], ["Al", 0.1999, 0.8297, 0.379], ["Al", 0.0008, 0.7787, 0.0318], ["Ta", 0.6951, 0.8133, 0.1427], ["Al", 0.4328, 0.1043, 0.5368], ["N", 0.605, 0.6526, 0.6285], ["O", 0.1245, 0.4144, 0.8653], ["O", 0.8446, 0.7719, 0.0508], ["O", 0.4374, 0.5422, 0.055], ["Al", 0.1108, 0.2797, 0.9444], ["O", 0.6259, 0.8607, 0.9886], ["O", 0.0678, 0.8578, 0.9188], ["Ta", 0.8185, 0.594, 0.9923], ["Al", 0.2749, 0.9676, 0.6435], ["O", 0.9159, 0.5951, 0.5159]]}, "run_times": ["r²SCAN and HSE06 on the channel's crystal in our DFT code (4 atoms): 11 s on 16 vCPUs (Intel Xeon).", "melt, quench and vibrations of the glass with PET-MAD, 6 runs (109 atoms): 1,528 to 2,719 s each on 4 vCPUs (AMD EPYC).", "r²SCAN relaxation of the glass in our DFT code, 6 runs (109 atoms): 95 to 395 s each on 16 vCPUs (AMD EPYC).", "levels of the glass in our DFT code, once with HSE06 and twice with dielectric-dependent PBE0, 6 runs (109 atoms): 181 to 647 s each on 16 vCPUs (AMD EPYC, Intel Xeon).", "melt and quench of the insulator on the channel with PET-MAD, 10 runs (299 atoms): 1,351 to 4,237 s each on 16 vCPUs (AMD EPYC).", "r²SCAN relaxation of the stack in our DFT code, 10 runs (389 atoms): 424 to 868 s each on 16 vCPUs (AMD EPYC, Intel Xeon)."]}